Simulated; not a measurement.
{"material": "amorphous SiO₂/largely crystalline HfO₂ with an oxide layer of 75% Ba and 25% Mg", "family": "dipole layers between amorphous silica and largely crystalline hafnia", "design": {"dopant": "Ba", "codopant": "Mg", "share": 25}, "added_cations_1e14_per_cm2": {"Ba": 5.44, "Mg": 1.81}, "method": "Learned potentials made this structure. NEP89 quenched the two films, and PET-MAD relaxed them, and then, with every mass set to 25 u, melted the middle of the stack at 5000 K, held it at 3200 K for 4.5 ps, cooled it to 1400 K in 9 ps and then to 100 K, and relaxed it. r²SCAN at 500 eV (PAW, Γ point, dipole correction) then relaxed it for up to 12 steps, towards 0.12 eV/Å. Atoms tagged 0 stayed where the potentials put them, and those tagged 2 moved as one body. The undoped stacks' and crystalline oxides' values were calculated beforehand in the DFT code, with the same PAW files. A threshold shift is the vacuum step of a blank, which is the same stack with a layer of HfO₂, less this stack's.", "check_against_measurements": "This method missed its check: for six elements, differences between mean shifts were 0.32 V off, where 0.25 was allowed and predicting no change gives 0.44. That supports a large change's direction, and not its size. The other quantities are unchecked. No measured shift was compared for Ba.", "limits": "There is no silicon channel, gate metal or fixed charge, and the layer was put at the interface by hand. The potentials have no explicit long-range electrostatics. PET-MAD's energies favour large dipoles more than r²SCAN's do, so it probably exaggerates differences between layers. The slab's free faces can set its gap. The melt's height is fixed by an assumed volume for each oxide, which the added thickness mostly repeats.", "note": "This is one small glass. Its step scatters from glass to glass by 0.6 to 1.2 V, depending on the layer, so only the mean of many is a prediction. A state's shares are as the DFT code divides it among the atoms, and another division would give other shares.", "zero_of_the_shifts": "The blank only adds HfO₂ to HfO₂, which should shift nothing, yet its vacuum step lies 0.26 ± 0.05 V from that of the stack with no layer, for an unknown cause. So the zero of these shifts is unsure by about that much, and those from the blank were mostly more negative than the measured ones.", "threshold_shift_of_all_cells_V": {"mean": -1.314, "standard_error": 0.082, "cells": 126, "mean_from_the_stack_with_no_layer": -1.048}, "r2SCAN": {"vacuum_step_hafnia_less_silica_eV": -0.153, "slab_gap_eV": 3.808, "highest_filled_state_shares": {"O": 0.95, "Si": 0.0, "Hf": 0.05, "Mg": 0.0, "Ba": 0.0}, "lowest_empty_state_shares": {"O": 0.6, "Si": 0.07, "Hf": 0.05, "Mg": 0.03, "Ba": 0.26}, "threshold_shift_V": -0.394, "largest_force_left_eV_per_angstrom": 0.343, "dopants": {"Ba": {"effective_coordination_number": 4.97, "oxygen_bond_angstrom": 2.697, "share_of_its_oxygens_on_Si": 0.33, "share_of_its_oxygens_on_Hf": 0.78}, "Mg": {"effective_coordination_number": 4.21, "oxygen_bond_angstrom": 2.029, "share_of_its_oxygens_on_Si": 0.56, "share_of_its_oxygens_on_Hf": 0.56}}, "Si_O_Si_bridges": 43, "oxygens_on_one_Si": 10, "O_O_bonds": 0}, "structure_from_the_learned_potentials": {"cell_angstrom": [10.5, 10.5, 29.0], "elements": "O O Si Si O O O O O Si O O O Si Si Si O O Si O Si O O Si O Si O Si O O O O O O O Si Si O Si O Si Si Si O O O Si Si O Si O O O O Si O O Si O O O O O O Si O O O O O Si O Hf O O O O Hf Hf Hf O O O O O Hf O Hf O Hf O O O O Hf Hf O O Hf O O O Hf Hf Hf O O O O Hf O O Hf O O Hf Hf O O O O O O O O Hf O Hf O O O O Hf O O O Hf Hf O Hf O O Hf O Mg Ba O Mg O O Ba O Ba Ba O O Ba O O Ba", "tags": "0101110001010011111010110011101101100000001000010100000110111011010100112212122211112121211122221212111212221122211211221221111211121221222112121111111111111111", "positions_angstrom": [[4.548, 9.423, 6.095], [9.867, 3.456, 9.179], [1.286, 8.733, 8.704], [0.706, 2.571, 9.566], [3.852, 1.605, 13.028], [3.576, 0.819, 10.457], [8.358, 1.677, 8.265], [8.595, 7.397, 7.558], [8.01, 4.345, 7.37], [4.735, 6.528, 10.012], [7.079, 8.586, 5.605], [0.411, 1.52, 10.788], [4.397, 6.359, 8.482], [4.321, 5.8, 6.985], [5.549, 8.548, 11.859], [3.485, 0.434, 12.033], [8.725, 8.45, 9.948], [9.905, 4.353, 12.267], [9.55, 5.86, 11.716], [0.946, 1.65, 8.247], [9.359, 7.254, 9.05], [2.76, 8.645, 8.017], [5.917, 1.496, 9.486], [2.536, 5.405, 16.107], [8.089, 6.135, 5.379], [7.242, 4.876, 6.026], [7.075, 9.164, 12.013], [4.37, 1.94, 9.579], [3.493, 6.651, 15.683], [6.336, 0.711, 5.123], [4.938, 8.108, 10.41], [3.484, 5.777, 10.73], [6.229, 2.314, 7.162], [5.621, 7.137, 12.726], [2.721, 4.06, 12.481], [0.662, 1.818, 6.636], [0.393, 9.435, 6.029], [3.767, 2.085, 8.097], [6.037, 2.273, 5.565], [2.039, 2.406, 6.06], [8.977, 3.139, 7.834], [6.831, 1.205, 8.163], [0.672, 10.468, 11.263], [0.237, 0.528, 5.73], [6.647, 10.227, 7.542], [4.456, 2.57, 5.424], [3.451, 2.866, 6.68], [8.387, 9.617, 11.012], [1.895, 8.942, 5.588], [3.077, 4.199, 10.946], [9.952, 2.892, 6.551], [6.951, 3.549, 5.053], [3.434, 4.455, 6.962], [9.718, 8.455, 5.436], [8.378, 7.651, 5.971], [4.362, 3.323, 10.419], [1.856, 3.632, 9.973], [3.227, 8.516, 6.442], [8.005, 0.468, 10.373], [0.257, 6.715, 12.335], [1.909, 10.482, 12.364], [3.613, 6.975, 6.115], [6.085, 4.38, 12.476], [6.175, 5.906, 10.46], [6.135, 9.835, 6.045], [9.202, 5.975, 10.078], [0.512, 7.299, 8.881], [8.05, 6.177, 12.414], [0.296, 9.447, 7.642], [5.799, 5.492, 6.419], [6.494, 5.864, 12.073], [1.273, 9.558, 10.076], [1.408, 0.125, 22.417], [5.243, 8.879, 21.938], [1.419, 4.972, 14.964], [0.04, 0.129, 23.89], [6.415, 7.156, 20.272], [9.246, 1.875, 23.517], [1.408, 7.125, 22.416], [9.246, 8.873, 23.52], [6.875, 3.828, 20.25], [6.795, 1.745, 13.276], [3.042, 9.04, 19.121], [1.368, 0.498, 20.206], [5.288, 7.128, 23.896], [5.153, 0.106, 16.637], [8.1, 0.125, 23.945], [5.248, 5.419, 19.85], [2.52, 1.875, 22.133], [8.148, 4.383, 18.589], [1.754, 5.731, 17.473], [7.399, 0.338, 16.105], [0.041, 7.128, 23.89], [8.1, 3.626, 23.944], [3.993, 8.874, 23.521], [6.657, 7.125, 22.422], [4.305, 0.602, 19.761], [10.493, 5.381, 21.933], [8.69, 1.527, 17.03], [7.768, 1.875, 22.134], [3.078, 10.364, 16.57], [5.966, 5.061, 17.998], [5.333, 2.908, 13.698], [1.408, 3.625, 22.416], [2.067, 7.216, 18.753], [8.1, 7.124, 23.947], [5.289, 0.127, 23.894], [7.769, 5.376, 22.133], [1.365, 3.311, 20.349], [1.762, 10.296, 18.218], [7.771, 8.874, 22.134], [5.289, 3.627, 23.896], [3.992, 5.374, 23.522], [1.04, 7.095, 20.322], [9.926, 3.536, 18.483], [3.993, 1.874, 23.523], [6.178, 1.781, 19.791], [0.87, 8.563, 17.776], [10.494, 8.879, 21.933], [5.242, 5.38, 21.939], [3.993, 6.82, 19.368], [0.04, 3.626, 23.888], [2.848, 3.626, 23.944], [9.848, 2.2, 15.613], [3.501, 4.1, 16.399], [10.363, 2.006, 19.679], [6.612, 10.389, 20.337], [6.658, 0.124, 22.422], [2.107, 1.885, 18.131], [8.205, 1.797, 19.199], [10.234, 0.599, 18.104], [2.848, 0.125, 23.945], [5.411, 3.504, 16.764], [10.493, 1.88, 21.931], [2.522, 8.875, 22.13], [5.375, 9.455, 15.027], [9.244, 5.375, 23.518], [6.657, 3.626, 22.422], [5.242, 1.88, 21.938], [2.964, 2.146, 19.878], [5.663, 9.115, 17.923], [2.847, 7.125, 23.943], [4.972, 9.0, 19.79], [2.52, 5.375, 22.132], [6.807, 0.077, 14.242], [1.952, 2.212, 15.484], [5.72, 1.757, 17.862], [1.206, 5.104, 13.024], [6.014, 4.305, 15.071], [7.653, 3.345, 16.941], [6.075, 7.082, 16.296], [4.911, 1.911, 15.461], [9.161, 8.176, 19.568], [9.155, 4.549, 15.156], [4.402, 3.486, 19.68], [9.801, 9.858, 11.903], [2.761, 8.676, 14.6], [4.421, 9.608, 12.389], [8.512, 6.126, 17.889], [8.006, 2.751, 11.215]]}, "structure_after_r2SCAN": {"cell_angstrom": [10.5, 10.5, 29.0], "elements": "O O Si Si O O O O O Si O O O Si Si Si O O Si O Si O O Si O Si O Si O O O O O O O Si Si O Si O Si Si Si O O O Si Si O Si O O O O Si O O Si O O O O O O Si O O O O O Si O Hf O O O O Hf Hf Hf O O O O O Hf O Hf O Hf O O O O Hf Hf O O Hf O O O Hf Hf Hf O O O O Hf O O Hf O O Hf Hf O O O O O O O O Hf O Hf O O O O Hf O O O Hf Hf O Hf O O Hf O Mg Ba O Mg O O Ba O Ba Ba O O Ba O O Ba", "tags": "0101110001010011111010110011101101100000001000010100000110111011010100112212122211112121211122221212111212221122211211221221111211121221222112121111111111111111", "positions_angstrom": [[4.548, 9.423, 6.095], [9.83, 3.449, 9.187], [1.286, 8.733, 8.704], [0.615, 2.526, 9.596], [3.404, 1.61, 12.861], [3.544, 0.698, 10.384], [8.358, 1.677, 8.265], [8.595, 7.397, 7.558], [8.01, 4.345, 7.37], [4.585, 6.519, 10.044], [7.079, 8.586, 5.605], [0.422, 1.452, 10.819], [4.397, 6.359, 8.482], [4.321, 5.8, 6.985], [5.503, 8.568, 11.834], [3.374, 0.341, 11.968], [8.823, 8.66, 9.764], [9.785, 4.239, 11.957], [9.394, 5.799, 11.681], [0.946, 1.65, 8.247], [9.359, 7.324, 9.032], [2.76, 8.645, 8.017], [5.893, 1.478, 9.481], [1.312, 5.231, 16.199], [8.089, 6.135, 5.379], [7.242, 4.876, 6.026], [7.065, 8.973, 11.714], [4.333, 1.883, 9.592], [2.192, 6.524, 15.81], [6.336, 0.711, 5.123], [4.671, 8.091, 10.502], [3.312, 5.731, 10.662], [6.229, 2.314, 7.162], [5.55, 7.241, 12.815], [2.668, 4.12, 12.54], [0.662, 1.818, 6.636], [0.393, 9.435, 6.029], [3.767, 2.085, 8.097], [6.037, 2.273, 5.565], [2.039, 2.406, 6.06], [8.977, 3.139, 7.834], [6.831, 1.205, 8.163], [0.626, 10.389, 11.244], [0.237, 0.528, 5.73], [6.647, 10.227, 7.542], [4.456, 2.57, 5.424], [3.451, 2.866, 6.68], [8.37, 9.646, 10.958], [1.895, 8.942, 5.588], [2.97, 4.167, 10.957], [9.952, 2.892, 6.551], [6.951, 3.549, 5.053], [3.434, 4.455, 6.962], [9.718, 8.455, 5.436], [8.378, 7.651, 5.971], [4.258, 3.244, 10.497], [1.762, 3.581, 10.038], [3.227, 8.516, 6.442], [8.031, 0.605, 10.544], [0.072, 6.613, 12.436], [1.873, 10.209, 12.308], [3.613, 6.975, 6.115], [5.741, 4.532, 12.751], [5.995, 5.91, 10.576], [6.135, 9.835, 6.045], [9.072, 6.11, 10.074], [0.512, 7.299, 8.881], [7.911, 6.028, 12.425], [0.296, 9.447, 7.642], [5.799, 5.492, 6.419], [6.321, 5.901, 12.187], [1.259, 9.549, 10.046], [-0.312, -0.08, 22.569], [3.523, 8.674, 22.09], [0.493, 4.613, 14.921], [-1.681, -0.076, 24.042], [4.612, 7.013, 20.398], [7.525, 1.67, 23.669], [-0.313, 6.92, 22.568], [7.525, 8.669, 23.672], [5.218, 3.609, 20.445], [5.946, 1.963, 13.598], [1.459, 8.692, 19.292], [-0.268, 0.251, 20.365], [3.568, 6.923, 24.048], [3.672, -0.078, 16.823], [6.38, -0.08, 24.097], [3.604, 5.16, 19.965], [0.8, 1.67, 22.285], [6.538, 4.062, 18.817], [0.157, 5.586, 17.289], [5.909, 0.226, 16.308], [-1.68, 6.923, 24.042], [6.379, 3.421, 24.096], [2.272, 8.669, 23.673], [4.936, 6.92, 22.574], [2.633, 0.376, 19.874], [8.772, 5.176, 22.085], [7.308, 1.41, 17.085], [6.048, 1.671, 22.286], [1.598, 10.204, 16.762], [4.574, 4.793, 18.214], [4.449, 3.207, 13.664], [-0.313, 3.42, 22.568], [0.408, 6.95, 18.832], [6.379, 6.92, 24.099], [3.568, -0.078, 24.046], [6.048, 5.171, 22.285], [-0.318, 3.092, 20.488], [0.226, 10.043, 18.393], [6.05, 8.67, 22.286], [3.568, 3.422, 24.048], [2.272, 5.17, 23.674], [-0.605, 6.873, 20.42], [8.372, 3.212, 18.44], [2.272, 1.669, 23.675], [4.506, 1.617, 19.944], [-0.707, 8.364, 17.863], [8.773, 8.675, 22.085], [3.522, 5.175, 22.091], [2.25, 6.258, 19.185], [-1.681, 3.422, 24.04], [1.127, 3.421, 24.096], [8.586, 2.039, 15.774], [2.163, 3.963, 16.769], [8.743, 1.756, 19.808], [4.953, 10.213, 20.472], [4.937, -0.081, 22.574], [0.478, 1.654, 18.32], [6.604, 1.736, 19.383], [8.636, 0.335, 18.287], [1.128, -0.08, 24.097], [4.075, 3.327, 16.785], [8.772, 1.675, 22.083], [0.801, 8.671, 22.282], [3.818, 9.413, 15.136], [7.524, 5.17, 23.67], [4.936, 3.421, 22.574], [3.521, 1.676, 22.09], [1.318, 1.934, 20.077], [4.109, 8.918, 18.064], [1.126, 6.92, 24.095], [3.402, 8.834, 19.94], [0.8, 5.171, 22.284], [5.095, 0.415, 14.476], [0.667, 2.004, 15.753], [4.08, 1.623, 18.022], [0.858, 4.845, 13.036], [4.51, 4.472, 15.212], [6.192, 3.174, 17.02], [4.678, 6.903, 16.437], [3.755, 1.829, 15.421], [7.568, 8.006, 19.772], [8.478, 4.689, 16.177], [2.778, 3.237, 19.924], [9.781, 9.768, 11.912], [1.399, 8.498, 14.539], [4.6, 9.806, 12.432], [7.144, 5.817, 18.235], [7.69, 2.638, 11.831]]}, "run_times": ["melt and quench of 2 cells with the learned potential PET-MAD, 64 runs (160 atoms): 1,938 to 5,224 s each on 4 vCPUs (AMD EPYC, Intel Xeon).", "r²SCAN relaxation, 127 runs (160 atoms): 118 to 1,087 s each on 16 vCPUs (AMD EPYC, Intel Xeon).", "HSE06 single point, 4 runs (160 atoms): 480 to 941 s each on 16 vCPUs (AMD EPYC, Intel Xeon)."]}